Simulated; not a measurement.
{"formula": "ScSI", "space_group": "Pmmn", "property": "the band gap as a Kohn–Sham gap plus an explicit derivative discontinuity", "method": {"name": "the GLLB-SC potential, starting from the crystal as relaxed in r²SCAN+rVV10", "program": "GPAW 26.7.0", "run_in": "GLLB-SC", "in_general": "Kuisma and colleagues' potential (2010) models exact exchange, and jumps when an electron is added. It runs self-consistently on the ground state's structure, in any antiferromagnetic order, without spin–orbit coupling. Against measured gaps (Tran and Blaha's list, 2017), at measured cells, ours err by 0.35 eV without bias for 29 common s–p semiconductors. They average 0.8 eV too high for 19 wide-gap insulators, and 0.9 too low for four copper(I) compounds. GPAW gives the levels and the discontinuity, and our own scripts find the band edges. Any check in JDFTx uses pseudopotentials from an atomic solver of our own, since it can't read GPAW's files."}, "structure": {"origin_choice": 2, "cell": {"a": 3.901, "b": 5.07, "c": 8.939}, "sites": [["Sc", "2a", 0.25, 0.25, 0.1122], ["S", "2b", 0.25, 0.75, 0.0767], ["I", "2b", 0.25, 0.75, 0.6512]], "relaxed_in": "r²SCAN+rVV10", "starting_structure": "a calculated one, made by putting other elements into a structure from the Materials Project or the Crystallography Open Database and relaxing it with the learned potential PET-OMat"}, "values": {"band_gap_in_GLLB-SC_in_eV": 3.06, "excess_of_the_least_direct_gap_over_the_band_gap_in_GLLB-SC_in_eV": 0.07}, "notes_on_the_results": {"notes": ["Band gap in GLLB-SC, by GPAW, on the structure that r²SCAN+rVV10 gave: 3.06 eV, indirect, from Γ to a point near k = (0.25, 0.01, 0.5). The least direct gap is 3.14 eV, at Γ. Here k is in the reciprocal axes of the conventional cell.", "The Kohn–Sham levels lie 2.27 eV apart, and the derivative discontinuity raises the empty ones by 0.80 eV.", "Band gap in r²SCAN+rVV10 itself, by our DFT code in the ground state: 1.99 eV, indirect, from Γ to a point near k = (0.17, 0, 0.5)."]}, "run_times": {"this_calculation": ["GPAW, GLLB-SC ground state and band-edge search (6 atoms, 60 k-points): 1.8 min on 16 vCPUs (Intel Xeon)."]}}